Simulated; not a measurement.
{"formula": "Cd2SnCl8", "space_group": "I-42m", "property": "effective masses", "method": {"name": "r²SCAN+rVV10 without spin–orbit coupling or phonons, as the bare bands' conductivity masses, averaged over each edge's carriers at 300 K", "program": "The DFT code and BoltzTraP2 26.3.1", "known_error": "We have no test on bands as narrow as its holes', whose masses depend strongly on the functional, and whose real carriers often hop as small polarons, while in our tests the electrons' masses of 12 semiconductors were 8% off HSE06's."}, "notes": ["A carrier's mass is the harmonic mean over directions.", "The distance to the next band is the least at one k-point, among the states within 0.1 eV of the edge.", "Spin–orbit coupling on its heavy atoms can change the masses markedly.", "Spin–orbit coupling splits a degenerate valence top, and can make the holes' density-of-states mass lighter.", "The remaining notes are on the crystal's structure and ground state.", "The gap of a halide in r²SCAN+rVV10 is typically 25 to 35% too narrow, by our tests."], "caution": "The crystal's structure or ground state is in some doubt; see the notes after the results.", "values": {"electron_mass_mₑ": 0.59, "electron_masses_by_direction_mₑ": {"in the ab plane": 0.58, "along c": 0.62}, "electron_density_of_states_mass_mₑ": 0.57, "effective_density_of_conduction_states_at_300_K_per_cm3": 1.1e+19, "conduction_bottom_at": "Γ", "distance_to_the_next_conduction_band_eV": 1.05, "hole_mass_mₑ": 3.7, "hole_masses_by_direction_mₑ": {"in the ab plane": 2.9, "along c": 7.8}, "hole_density_of_states_mass_mₑ": 6.2, "effective_density_of_valence_states_at_300_K_per_cm3": 3.9e+20, "valence_top_at": "Γ", "distance_to_the_next_valence_band_eV": 0.0}, "structure": {"cell": {"a": 5.626, "c": 20.3}, "sites": [["Cd", "4e", 0, 0, 0.2398], ["Sn", "2a", 0, 0, 0], ["Cl", "8i", 0.2389, 0.2389, 0.0638], ["Cl", "8i", 0.2346, 0.2346, 0.3219]], "relaxed_in": "r²SCAN+rVV10", "starting_structure": "a calculated one from the Open Quantum Materials Database"}, "ground_state": {"method": "r²SCAN+rVV10", "program": "dft", "energy_above_hull_meV_per_atom": 68, "magnetic_order": "none"}, "notes_on_the_results": {"notes": ["Two bands meet at the valence top, to within 5 meV.", "The remaining notes are on the crystal's structure and ground state.", "The crystal's relaxation moved far from the starting structure."]}, "run_times": {"this_property": ["r²SCAN+rVV10 single point with band energies (11 atoms, 32 k-points, bands at 30 k-points): 24 s on 4 vCPUs (Intel Xeon).", "r²SCAN+rVV10 single point with band energies, 4 runs (11 atoms, 32 k-points): from 12 s (bands at 119 k-points) to 57 s (bands at 320 k-points) on 16 vCPUs (Intel Xeon), summing to 1.8 min.", "BoltzTraP2, band interpolation and Boltzmann transport (11 atoms, 8 bands, 275 irreducible k-points): 5 s on 4 vCPUs (AMD EPYC).", "Together these used 30 vCPU-minutes."]}}